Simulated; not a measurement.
{"formula": "LiZnPO4", "space_group": "Cc", "property": "the electronic and static permittivities, Born charges and optical vibrations at Γ", "method": {"name": "the dielectric response, starting from the crystal as relaxed in revPBE+D3", "program": "our DFT code", "run_in": "revPBE+D3", "as_run": ["Our DFT code calculated the response to a field and the vibrations at Γ by perturbation theory in revPBE+D3, for the relaxed crystal."], "by_quantity": ["birefringence: revPBE+D3, of the electrons alone, at long wavelengths; in size", "refractive index: revPBE+D3, of the electrons alone, at long wavelengths"], "in_general": "Perturbation theory gives the electronic permittivity and, except in most magnets, the Born charges. Where it can't take the ground state's functional, another stands in. Harmonic vibrations give the ions' part. Against measurements, r²SCAN's electronic permittivity was typically 5% off (HSE06's 2%), at worst 31% high or 66% low, and the top frequency 3%. Across 120 crystals, r²SCAN's static permittivity was typically 4% off below 20, and 21% above. Our DFT code gives the electrons' response and force constants. A repeat uses VASP. Our own scripts take slopes where runs give only forces or Berry phases, impose symmetry and sum rules, find the modes, and apply Gonze and Lee's formulas."}, "notes": ["Our DFT code calculated the response to a field and the vibrations at Γ by perturbation theory in revPBE+D3, for the relaxed crystal."], "values": {"electronic_permittivity": 2.71, "static_permittivity": 6.1, "refractive_index": 1.646, "birefringence": 0.016, "lowest_optical_vibration_at_Γ_in_cm⁻¹": 45, "highest_vibration_at_Γ_without_the_longitudinal_shift_in_cm⁻¹": 1092, "highest_vibration_at_Γ_with_the_longitudinal_shift_in_cm⁻¹": 1103}, "structure": {"cell": {"a": 17.325, "b": 9.734, "c": 16.975, "beta": 111.37}, "sites": [["Li", "4a", 0, 0.0413, 0], ["Li", "4a", 0.0258, 0.4301, 0.4988], ["Li", "4a", 0.0384, 0.3251, 0.7477], ["Li", "4a", 0.0687, 0.2041, 0.2479], ["Li", "4a", 0.2466, 0.2951, 0.9993], ["Li", "4a", 0.2795, 0.1849, 0.4986], ["Li", "4a", 0.2889, 0.0762, 0.7478], ["Li", "4a", 0.318, 0.4534, 0.2488], ["Zn", "4a", 0.12, 0.2058, 0.6239], ["Zn", "4a", 0.1517, 0.3235, 0.1232], ["Zn", "4a", 0.1638, 0.4293, 0.3719], ["Zn", "4a", 0.1886, 0.0427, 0.872], ["Zn", "4a", 0.3705, 0.0433, 0.1229], ["Zn", "4a", 0.4009, 0.4234, 0.624], ["Zn", "4a", 0.4113, 0.3172, 0.8722], ["Zn", "4a", 0.4417, 0.2049, 0.3721], ["P", "4a", 0.187, 0.0394, 0.0606], ["P", "4a", 0.2155, 0.4281, 0.5631], ["P", "4a", 0.2227, 0.3207, 0.809], ["P", "4a", 0.2536, 0.208, 0.3104], ["P", "4a", 0.4351, 0.2911, 0.0608], ["P", "4a", 0.467, 0.1788, 0.5626], ["P", "4a", 0.4744, 0.0717, 0.8081], ["P", "4a", 0.5016, 0.4604, 0.3107], ["O", "4a", 0.0165, 0.1964, 0.8266], ["O", "4a", 0.0143, 0.2407, 0.6398], ["O", "4a", 0.043, 0.4176, 0.0805], ["O", "4a", 0.0535, 0.3397, 0.3258], ["O", "4a", 0.0778, 0.0205, 0.2949], ["O", "4a", 0.1103, 0.0208, 0.5753], ["O", "4a", 0.1358, 0.3411, 0.545], ["O", "4a", 0.147, 0.4185, 0.7888], ["O", "4a", 0.1729, 0.2403, 0.2335], ["O", "4a", 0.1719, 0.1957, 0.0424], ["O", "4a", 0.2023, 0.4808, 0.9837], ["O", "4a", 0.2025, 0.0296, 0.4849], ["O", "4a", 0.2093, 0.2209, 0.7337], ["O", "4a", 0.2327, 0.2305, 0.8881], ["O", "4a", 0.2325, 0.4737, 0.1399], ["O", "4a", 0.2432, 0.2757, 0.3893], ["O", "4a", 0.2659, 0.051, 0.3267], ["O", "4a", 0.2657, 0.0113, 0.1409], ["O", "4a", 0.2916, 0.3316, 0.5813], ["O", "4a", 0.302, 0.4091, 0.8273], ["O", "4a", 0.3301, 0.2658, 0.2942], ["O", "4a", 0.3584, 0.231, 0.0755], ["O", "4a", 0.3873, 0.091, 0.5432], ["O", "4a", 0.3982, 0.1683, 0.7883], ["O", "4a", 0.4212, 0.5098, 0.7331], ["O", "4a", 0.4221, 0.448, 0.044], ["O", "4a", 0.4481, 0.2248, 0.983], ["O", "4a", 0.4599, 0.0291, 0.2331], ["O", "4a", 0.4559, 0.2736, 0.4854], ["O", "4a", 0.4865, 0.0171, 0.3884], ["O", "4a", 0.4891, 0.4734, 0.8889], ["O", "4a", 0.4822, 0.2742, 0.6405]], "relaxed_in": "revPBE+D3", "starting_structure": "a measured one from the Crystallography Open Database"}, "notes_on_the_results": {"notes": ["Electronic permittivity ε∞, with the ions held: 2.71 along b, and from 2.68 to 2.73 in the plane of a and c, with a mean of 2.71. Well below the gap and above the vibrations, the mean gives a refractive index of 1.646, and the birefringence is 0.016.", "Born charges in e, as means over directions, with their range over an element's sites: Li +1.07 to +1.08, Zn +2.13 to +2.15, P +3.25 to +3.28, O −1.65 to −1.58.", "Static permittivity, with the ions free and the cell held: 6.15 along b, and from 5.79 to 6.38 in the plane of a and c, with a mean of 6.11. Of the 3.40 that the ions add to the mean, 0.17 comes from the vibration at 199 cm⁻¹ (kinetic energy 49% O and 39% Zn). The lowest vibration that adds 0.1 or more is at 62 cm⁻¹ (41% O, 38% Zn and 18% P), and adds 0.11. The polar vibrations' mean frequency, weighted by what each adds and taken over inverse squares, is 186 cm⁻¹. That leaves out those under 62 cm⁻¹, which together add only 0.01.", "Optical vibrations at Γ, without the longitudinal shift, run from 45 to 1092 cm⁻¹, and number 333. The lowest one's kinetic energy is 44% Zn, 35% O and 17% P, and the highest one's 57% O and 43% P. With the field that a long polar wave brings, the highest frequency in any direction is 1103 cm⁻¹."]}, "run_times": {"this_calculation": ["Our DFT code, revPBE+D3 DFPT Γ-point phonons, permittivity and Born charges with their ground state (112 atoms, 15 k-points, further k-points of its own for the field's response): 57 min on 16 vCPUs (Intel Xeon)."]}}